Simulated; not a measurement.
{"formula": "Mg2Ir2In", "space_group": "Immm", "property": "Mössbauer parameters", "of": {"nucleus": "193Ir"}, "method": {"name": "r²SCAN", "program": "dft", "known_error": "These runs use's own PAW data, which differ from the ground state's."}, "notes": ["Spin–orbit coupling is left out, which can move the gradients at and beside Ir and In. In our tests it moved some heavy elements' by next to nothing, and Bi's in Bi₂Se₃ by over half."], "values": {"sites": {"Ir": {"isomer_shift_mm_per_s": 0.89, "quadrupole_splitting_mm_per_s": -4.41, "Vzz_1e21_V_per_m2": -28.1, "asymmetry": 0.32, "Vzz_axis": "along b (towards a neighbouring Ir)"}}}, "structure": {"cell": {"a": 4.207, "b": 5.76, "c": 7.449}, "sites": [["Mg", "4i", 0, 0, 0.3008], ["Ir", "4g", 0, 0.2839, 0], ["In", "2b", 0, 0.5, 0.5]], "relaxed_in": "r²SCAN", "starting_structure": "a calculated one from the Alexandria database"}, "ground_state": {"method": "r²SCAN", "program": "dft", "energy_above_hull_meV_per_atom": 66, "magnetic_order": "none"}, "notes_on_the_results": {"notes": ["The parameters are for atoms at rest. Velocities are for the γ ray of 73 keV. The splitting has the sign of eQVzz, for the ground level's tabulated quadrupole moment Q of +751 mb (Stone, IAEA, INDC(NDS)-0833, 2021).", "By Löwdin's projections in the DFT code, Ir's d orbitals hold 8.44 electrons, and dxy + dx²−y² − (dxz + dyz)/2 − dz² is +0.31, with z along the axis of Vzz. These counts move charge from anions to cations, so they compare only between sites with like neighbours, and to about 0.03 electron. A positive imbalance makes Vzz more positive, but uneven p orbitals, which aren't counted, often outweigh it.", "The isomer shift is against Ir metal, from the density at the nucleus by a straight line that is fitted to the measured shifts of 7 sites. So few sites make the known error itself unsure, and five of them are complex ions, which we calculated in salts of our own choice."]}, "run_times": {"this_property": ["r²SCAN single point with electric field gradients (5 atoms, 4,800 k-points): 46 s on 4 vCPUs (Intel Xeon).", "r²SCAN single point with electric field gradients on a coarser k-mesh as a check (5 atoms, 2,025 k-points): 45 s on 4 vCPUs (Intel Xeon).", "r²SCAN single point (5 atoms, 1,152 k-points): 28 s on 4 vCPUs (Intel Xeon).", "Together these used 7.9 vCPU-minutes."]}}